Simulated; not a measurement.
{"formula": "ScZrZn4", "space_group": "Immm", "property": "optical response and colour of a metal", "method": {"name": "r²SCAN", "program": "dft", "known_error": "In our tests on 21 metals, its reflectance near 633 nm missed the measured one by 4 percentage points in the median, but by 19 to 28 in copper, TiN and AuAl₂, and in an earlier test by 38 in VN."}, "notes": ["The spectrum is that of independent particles, without local fields or spin–orbit coupling. The free electrons' damping isn't calculated, but taken as 0.1 eV. The transitions between bands are smeared by 0.1 eV, and their lifetimes, which would smooth peaks and dips, are left out.", "A reflectance is a flat surface's at normal incidence, and the colour is that of its mirror reflection in daylight. They and ε are means over polarisations. The film is free-standing and has that mean ε, and the sunlight is AM1.5G. The sphere is far smaller than the wavelength, and a value for a range is a mean over photon energy.", "The lowest plasmon is taken as the first energy at which ε₁ rises through zero with an ε₂ under 2, or under 5 if that zero is sharp. The strongest peak of energy loss can lie far higher. Over 8 eV ε₁ often grazes zero, so the plasmon can be many eV wide, and another zero could have counted. Its energy hasn't been tested against measurement."], "values": {"unscreened_plasma_energy_of_free_electrons_eV": 4.35, "least_unscreened_plasma_energy_over_polarisations_eV": 4.02, "polarisation_of_plasmon_and_onset": "along b", "lowest_plasmon_eV": 14.78, "interband_onset_eV": null, "reflectance_percent": {"450 nm": 42, "550 nm": 47, "633 nm": 53, "650 nm": 54}, "permittivity_at_633_nm": {"ε1": -4.7, "ε2": 13}, "interband_ε2": {"0.5 eV": 47, "0.75 eV": 35, "1 eV": 32, "1.25 eV": 20, "1.5 eV": 21, "2 eV": 12, "3 eV": 9.0, "5 eV": 9.1}, "plasmonic_quality_−ε1/ε2_at_633_nm": 0.36, "colour_CIELAB": {"L*": 75, "a*": 3, "b*": 7, "C*": 7}, "sunlight_absorbed_by_an_opaque_piece_percent": 44, "daylight_through_a_10_nm_film_percent": 38, "width_of_hyperbolic_range_eV": 0.0, "absorption_of_a_small_sphere_in_water_um2_per_um3": {"400 to 700 nm": 21, "700 to 1350 nm": 6.6}, "mean_interband_ε2_from_800_to_2500_nm": 29}, "structure": {"cell": {"a": 4.298, "b": 6.377, "c": 7.462}, "sites": [["Sc", "2a", 0, 0, 0], ["Zr", "2d", 0.5, 0, 0.5], ["Zn", "8l", 0, 0.2413, 0.3329]], "relaxed_in": "r²SCAN", "starting_structure": "a calculated one from the Alexandria database"}, "ground_state": {"method": "r²SCAN", "program": "dft", "energy_above_hull_meV_per_atom": 17, "magnetic_order": "none"}, "notes_on_the_results": {"notes": ["The free electrons' plasma energy is 4.35 eV (4.0 along a, 4.9 along b and 4.1 along c). The plasmon is given for light polarised along b, where the crystal conducts best. That polarisation's ε₁ first rises through zero at 3.28 eV, but with an ε₂ of 6.3 that is too damped to count as a plasmon. The lowest zero that is sharp, or has little loss, is the plasmon at 14.78 eV.", "Up to 8 eV, the mean ε₂ of the transitions between bands has local peaks of 14 at 4.3 eV and 13 at 5.6 eV. For light polarised along b, the ε₂ of the transitions between bands is already over 1 at 0.3 eV, the lowest energy that is looked at, so no onset is given. A clear window, in which it stays under 1 just above the plasmon, is looked for only where the plasmon lies under 5 eV.", "At 633 nm, by axis, ε is 0.23 + 12i along a, −14 + 16i along b and −0.64 + 11i along c. Depending on the polarisation, it reflects 45% along a, 70% along b and 45% along c, a contrast of 26 points by the unrounded values.", "Between 0.5 and 5 eV, a small sphere of it in water absorbs with its most prominent peak at 3.12 eV, where its cross-section for each volume is 31 μm² per μm³ and ε is −1.3 + 6.5i for the polarisation that absorbs most. By 5 eV that cross-section has risen further, to 51. The sphere's plasmon needs ε₁ near −3.5 and a small ε₂.", "From 1.93 eV to 3.27 eV, ε₁ is negative for one polarisation and positive for another, and that is the widest of several such stretches. But to count as hyperbolic it has to be larger in size than ε₂ in both, and no such range is 0.05 eV wide. Within that stretch it comes nearest at 2.67 eV, where ε is 3.4 + 11i along a, −3.6 + 8.7i along b and 4.1 + 9.7i along c."]}, "run_times": {"this_property": ["r²SCAN single point with independent-particle optics (6 atoms, 576 k-points, 288-point k-mesh for the optics, 78 bands, k·p interpolation between the k-points): 59 s on 4 vCPUs (AMD EPYC)."]}}